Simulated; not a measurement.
{"formula": "CeFe2F8", "space_group": "Cm", "property": "a calculation that gave no result", "of": {"calculation": "magnetocrystalline anisotropy", "settings": {"functional": "r2SCAN", "self-consistent": false}}, "method": {"name": "magnetocrystalline anisotropy, for the crystal as relaxed in r²SCAN+U (U = 1 eV on Ce and 2.5 eV on Fe)", "program": "dft"}, "notes": ["The remaining notes are on the crystal's structure and ground state.", "The crystal's structure is within 0.1 Å of space group Fmm2.", "In our tests on five chlorides and bromides, the gap in r²SCAN with a U was up to 1.5 eV too narrow. We have tested no fluoride, whose gap may be several eV too narrow.", "r²SCAN+U can choose the wrong magnetic order, or give one to a crystal that really has none.", "With a U, an order of the d orbitals can distort a crystal far more than it really does."], "structure": {"cell": {"a": 6.982, "b": 7.004, "c": 6.85, "beta": 120.47}, "sites": [["Ce", "2a", 0, 0, 0], ["Fe", "2a", 0.3085, 0, 0.6179], ["Fe", "2a", 0.6888, 0, 0.379], ["F", "2a", 0.0306, 0, 0.6338], ["F", "2a", 0.3659, 0, 0.1478], ["F", "2a", 0.6037, 0, 0.6301], ["F", "2a", 0.7825, 0, 0.1526], ["F", "4b", 0.186, 0.1893, 0.3725], ["F", "4b", 0.4187, 0.2028, 0.8329]], "relaxed_in": "r²SCAN+U (U = 1 eV on Ce and 2.5 eV on Fe)", "starting_structure": "a calculated one from the Open Quantum Materials Database"}, "ground_state": {"method": "r²SCAN+U", "program": "dft", "energy_above_hull_meV_per_atom": 53, "magnetic_order": "ferrimagnetic"}, "notes_on_the_results": {"notes": ["The anisotropy is not settled, since the spins' response to spin–orbit coupling comes out unstable. An unstable response may be the method's fault, or the calculated collinear order may be no minimum.", "The remaining notes are on the crystal's structure and ground state.", "The crystal's relaxation began in space group I-4 with 11 atoms in the primitive cell, and didn't keep that symmetry."]}, "run_times": {"this_calculation": ["r²SCAN single point with force-theorem magnetic anisotropy, stopped by an error, 3 runs (11 atoms, 120 k-points, spin-polarised): 47 s to 2.7 min each on 16 vCPUs, summing to 5.8 min."]}}